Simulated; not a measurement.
{"material": "amorphous Ga₀.₆Zr₀.₄O₁.₇ on Si", "family": "amorphous insulators on silicon, germanium and other cubic channels", "design": {"channel": "Si", "host": "Ga", "guest": "Zr", "share": 0.4, "nitrogen": 0}, "what": "one periodic stack of amorphous Ga₀.₆Zr₀.₄O₁.₇ and Si(001), with two interfaces", "formula": "Ga28Zr19O96Si88", "method": "A stack is periodic, with two abrupt interfaces on Si(001), and has no native oxide, interlayer, hydrogen or fixed charge. The insulator has just enough extra anions to take the electrons of the faces' cut bonds. The insulator was melted and quenched between the faces by the learned potential PET-MAD, with every mass set to 25 u, under restraints that keep the channel whole, its back bonds free of anions, the anions apart and the film unpolarised. Then r²SCAN relaxed it for up to about eight steps at one k-point, with the channel's inner planes held, and lined up the two sides by the potentials at their atoms. The insulator's edges are medians over 6 cells of the glass alone, which PET-MAD quenched and r²SCAN relaxed. They are from PBE0 with 1/ε∞ of exact exchange, in one snapshot of PET-MAD's zero-point and 300 K vibrations. The channel's edges are HSE06's at r²SCAN's lattice, with the valence edge raised as spin–orbit coupling raises r²SCAN's. The code is our DFT code, but for the channel's lattice and spin–orbit shift and the glass's ε∞, which are VASP's.", "check_against_measurements": {"summary": "This method failed its check, against internal photoemission from one group on 12 channels and photoemission from seven groups on silicon. Between channels, a change in the insulator's conduction edge over the channel's valence edge was 0.68 eV off (root mean square), where 0.5 was allowed and predicting no change gives 0.70. A change of insulator was 0.69 eV off for electrons, against 0.64, and 0.87 for holes, against 0.92. Without silica, both were about twice as far off as predicting no change. Against internal photoemission, the conduction edges of insulators other than silica lay 0.5 eV too low on silicon, on average, and 0.5 eV too high on germanium. Barriers for holes were 0.7 eV too high on average, and Al₂O₃'s and HfO₂'s on silicon 0.9 to 2.3 eV too high. Nine of the alloy channels weren't compared, SiGe among them. The channel's gap, which the barrier for electrons subtracts, is unchecked, as are the density, the permittivity and the bonds.", "properties": {}}, "caveats": ["The potential feels no long-range field, and it sets where the ions near the interface end up, and so the interface's dipole. Melting eight pairs again in r²SCAN moved their mean barriers by up to 0.7 eV, and the standard errors leave that out.", "A stack has a gap if r²SCAN gives it over 0.3 eV at its one k-point. The others are averaged in, and the mean is unsound if they are the majority.", "By our own rule, a cell is partly crystallised if its cations' strongest Bragg peak is over half a perfect crystal's. Glassy ones have 0.15 to 0.4 of it, and some lie between.", "The hybrid's gaps of these glasses can miss those of real films by about 2 eV either way. Silica's is 9.9 eV against a measured 8.9 (Afanas'ev and Stesmans, 2000)."], "this_stack": {"electron_barrier_ev": 0.576, "hole_barrier_ev": 3.595, "r2scan_gap_at_one_k_point_ev": 1.125}, "mean_of_all_stacks": {"electron_barrier_ev": -0.024, "hole_barrier_ev": 4.195, "percent_with_a_gap": 70.0}, "partly_crystallised": false, "strongest_bragg_peak_of_the_cations": 0.2, "mean_atom_of_the_channel_faces": {"bonds_to_insulator_anions": 2.0, "bonds_to_insulator_cations": 0.0, "bonds_along_the_face": 0.0, "share_with_under_four_bonds": 0.0}, "largest_force_left_ev_angstrom": 0.104, "quench_ps": 13.8, "structure_from_learned_potential": {"lattice_angstrom": [[10.88, 0.0, 0.0], [0.0, 10.88, 0.0], [0.0, 0.0, 32.17]], "sites_fractional": [["Si", 0.0365, 0.0237, 0.4232], ["Si", 0.2438, 0.2306, 0.4175], ["Si", 0.0366, 0.5109, 0.4319], ["Si", 0.2373, 0.7275, 0.4237], ["Si", 0.5107, 0.0394, 0.4232], ["Si", 0.7306, 0.2374, 0.4245], ["Si", 0.5407, 0.5176, 0.4215], ["Si", 0.7352, 0.7385, 0.4302], ["Si", 0.1261, 0.3767, 0.382], ["Si", 0.3803, 0.1281, 0.3741], ["Si", 0.1347, 0.8755, 0.3816], ["Si", 0.3817, 0.6203, 0.3826], ["Si", 0.6369, 0.3761, 0.378], ["Si", 0.8802, 0.1279, 0.384], ["Si", 0.6263, 0.8825, 0.3866], ["Si", 0.8828, 0.6238, 0.3889], ["Si", 0.9991, 0.2526, 0.3394], ["Si", 0.2521, 0.9982, 0.3367], ["Si", 1.0, 0.7503, 0.3414], ["Si", 0.2537, 0.4994, 0.3391], ["Si", 0.5052, 0.2582, 0.3362], ["Si", 0.7536, 0.0004, 0.3409], ["Si", 0.5028, 0.7546, 0.341], ["Si", 0.7608, 0.5072, 0.3395], ["Si", 0.125, 0.125, 0.2959], ["Si", 0.375, 0.375, 0.2959], ["Si", 0.125, 0.625, 0.2959], ["Si", 0.375, 0.875, 0.2959], ["Si", 0.625, 0.125, 0.2959], ["Si", 0.875, 0.375, 0.2959], ["Si", 0.625, 0.625, 0.2959], ["Si", 0.875, 0.875, 0.2959], ["Si", 0.0, 0.0, 0.2536], ["Si", 0.25, 0.25, 0.2536], ["Si", 0.0, 0.5, 0.2536], ["Si", 0.25, 0.75, 0.2536], ["Si", 0.5, 0.0, 0.2536], ["Si", 0.75, 0.25, 0.2536], ["Si", 0.5, 0.5, 0.2536], ["Si", 0.75, 0.75, 0.2536], ["Si", 0.125, 0.375, 0.2114], ["Si", 0.375, 0.125, 0.2114], ["Si", 0.125, 0.875, 0.2114], ["Si", 0.375, 0.625, 0.2114], ["Si", 0.625, 0.375, 0.2114], ["Si", 0.875, 0.125, 0.2114], ["Si", 0.625, 0.875, 0.2114], ["Si", 0.875, 0.625, 0.2114], ["Si", 0.0, 0.25, 0.1691], ["Si", 0.25, 0.0, 0.1691], ["Si", 0.0, 0.75, 0.1691], ["Si", 0.25, 0.5, 0.1691], ["Si", 0.5, 0.25, 0.1691], ["Si", 0.75, 0.0, 0.1691], ["Si", 0.5, 0.75, 0.1691], ["Si", 0.75, 0.5, 0.1691], ["Si", 0.125, 0.125, 0.1268], ["Si", 0.375, 0.375, 0.1268], ["Si", 0.125, 0.625, 0.1268], ["Si", 0.375, 0.875, 0.1268], ["Si", 0.625, 0.125, 0.1268], ["Si", 0.875, 0.375, 0.1268], ["Si", 0.625, 0.625, 0.1268], ["Si", 0.875, 0.875, 0.1268], ["Si", 0.0026, 0.9934, 0.0845], ["Si", 0.2503, 0.2512, 0.0849], ["Si", 0.9966, 0.499, 0.0834], ["Si", 0.249, 0.7544, 0.0831], ["Si", 0.499, 0.9977, 0.083], ["Si", 0.7487, 0.2543, 0.0831], ["Si", 0.503, 0.4972, 0.0834], ["Si", 0.7471, 0.7536, 0.0827], ["Si", 0.1216, 0.3689, 0.0423], ["Si", 0.3708, 0.1254, 0.0422], ["Si", 0.1249, 0.8779, 0.0371], ["Si", 0.3788, 0.6272, 0.0434], ["Si", 0.6233, 0.3756, 0.0367], ["Si", 0.8757, 0.1191, 0.0455], ["Si", 0.6216, 0.8747, 0.0375], ["Si", 0.8686, 0.6243, 0.0403], ["Si", 0.0124, 0.2214, 0.0019], ["Si", 0.2309, 0.0299, 0.9959], ["Si", 0.0191, 0.7201, 0.9986], ["Si", 0.2336, 0.5167, 0.0052], ["Si", 0.5124, 0.223, 0.9978], ["Si", 0.7355, 0.0252, 0.9996], ["Si", 0.5083, 0.7308, 0.9949], ["Si", 0.7239, 0.5294, 0.9945], ["O", 0.7747, 0.5351, 0.5229], ["Ga", 0.761, 0.1814, 0.7322], ["Zr", 0.3257, 0.8452, 0.6613], ["Ga", 0.8942, 0.3926, 0.6862], ["O", 0.9698, 0.4497, 0.9049], ["O", 0.6809, 0.738, 0.7078], ["O", 0.5595, 0.9909, 0.9103], ["O", 0.9382, 0.7071, 0.8716], ["Ga", 0.606, 0.2605, 0.8151], ["Ga", 0.6227, 0.1531, 0.5347], ["O", 0.0213, 0.4454, 0.4766], ["O", 0.2655, 0.0081, 0.5536], ["O", 0.1253, 0.2009, 0.7033], ["O", 0.0946, 0.5754, 0.6588], ["O", 0.214, 0.7057, 0.8876], ["Ga", 0.2532, 0.3217, 0.5872], ["O", 0.3602, 0.1885, 0.6088], ["O", 0.5087, 0.6828, 0.5262], ["O", 0.2885, 0.4827, 0.9601], ["O", 0.3776, 0.4002, 0.7879], ["O", 0.5776, 0.5528, 0.7483], ["O", 0.691, 0.2544, 0.9119], ["O", 0.4046, 0.231, 0.7077], ["O", 0.0334, 0.0701, 0.8167], ["Zr", 0.0815, 0.1787, 0.7615], ["O", 0.3225, 0.2678, 0.4586], ["Ga", 0.3094, 0.2703, 0.8201], ["O", 0.4678, 0.2452, 0.8499], ["O", 0.4424, 0.7657, 0.9508], ["Ga", 0.8924, 0.5983, 0.9148], ["O", 0.2283, 0.4522, 0.8685], ["O", 0.9372, 0.4294, 0.8255], ["Ga", 0.8497, 0.3258, 0.9203], ["O", 0.2581, 0.378, 0.6437], ["Zr", 0.4892, 0.5274, 0.6175], ["O", 0.924, 0.8062, 0.786], ["Ga", 0.7366, 0.5919, 0.7315], ["O", 0.3002, 0.9851, 0.9549], ["O", 0.644, 0.6264, 0.6022], ["O", 0.7934, 0.9988, 0.9539], ["O", 0.8822, 0.1844, 0.772], ["O", 0.1287, 0.457, 0.5718], ["O", 0.3623, 0.6415, 0.6438], ["O", 0.7921, 0.3095, 0.4622], ["O", 0.1524, 0.119, 0.4411], ["O", 0.8137, 0.9527, 0.8582], ["Ga", 0.0673, 0.787, 0.899], ["Zr", 0.4194, 0.3712, 0.5096], ["O", 0.4363, 0.9004, 0.6195], ["O", 0.9783, 0.9606, 0.4638], ["O", 0.6178, 0.6314, 0.9838], ["Zr", 0.7145, 0.0604, 0.9007], ["O", 0.4973, 0.4635, 0.9031], ["O", 0.9777, 0.7269, 0.9481], ["O", 0.6398, 0.7817, 0.7976], ["O", 0.8388, 0.5737, 0.7749], ["Ga", 0.3678, 0.6571, 0.4994], ["O", 0.9912, 0.9803, 0.5548], ["Ga", 0.7863, 0.3677, 0.5158], ["O", 0.8016, 0.5394, 0.6824], ["O", 0.7317, 0.6189, 0.8624], ["O", 0.9942, 0.3892, 0.7302], ["O", 0.1277, 0.3389, 0.7989], ["Ga", 0.5718, 0.5553, 0.8626], ["Zr", 0.0917, 0.8195, 0.7622], ["O", 0.1292, 0.6289, 0.4355], ["Zr", 0.1162, 0.9952, 0.5991], ["Ga", 0.4061, 0.0387, 0.5881], ["Ga", 0.0702, 0.7429, 0.6627], ["Ga", 0.0206, 0.516, 0.6093], ["Ga", 0.0094, 0.4809, 0.7759], ["O", 0.9364, 0.3836, 0.6308], ["O", 0.1234, 0.6065, 0.7766], ["O", 0.9226, 0.2217, 0.8765], ["Ga", 0.9209, 0.9703, 0.6926], ["O", 0.6291, 0.6327, 0.4363], ["O", 0.409, 0.4229, 0.5738], ["O", 0.5292, 0.4389, 0.668], ["O", 0.1207, 0.1286, 0.9845], ["O", 0.6249, 0.1249, 0.9908], ["O", 0.7659, 0.1215, 0.5917], ["Ga", 0.6392, 0.9017, 0.6942], ["O", 0.4437, 0.1804, 0.5221], ["O", 0.452, 0.2521, 0.9531], ["O", 0.4156, 0.0117, 0.4614], ["O", 0.2097, 0.2087, 0.8671], ["O", 0.5609, 0.0235, 0.5655], ["O", 0.783, 0.5011, 0.9475], ["Ga", 0.7891, 0.4984, 0.8236], ["Ga", 0.28, 0.5387, 0.7748], ["Ga", 0.2527, 0.5281, 0.6697], ["O", 0.3005, 0.7732, 0.4672], ["O", 0.3, 0.5107, 0.5022], ["O", 0.0362, 0.982, 0.7346], ["Ga", 0.3174, 0.768, 0.8414], ["O", 0.2182, 0.2745, 0.5299], ["O", 0.7444, 0.0671, 0.5071], ["Zr", 0.2714, 0.1959, 0.6682], ["O", 0.7055, 0.142, 0.8356], ["O", 0.5164, 0.4487, 0.465], ["O", 0.9196, 0.7992, 0.6795], ["O", 0.1968, 0.8603, 0.8097], ["Zr", 0.1888, 0.0275, 0.8495], ["O", 0.6152, 0.1431, 0.4365], ["O", 0.9226, 0.3044, 0.5464], ["O", 0.7675, 0.7819, 0.479], ["O", 0.1829, 0.775, 0.7066], ["O", 0.64, 0.4257, 0.8285], ["O", 0.1599, 0.8195, 0.6219], ["O", 0.7564, 0.012, 0.7136], ["O", 0.7635, 0.8405, 0.5601], ["O", 0.924, 0.2741, 0.9668], ["Zr", 0.2979, 0.1035, 0.4988], ["Zr", 0.7801, 0.6955, 0.6427], ["Zr", 0.687, 0.6814, 0.5346], ["O", 0.6314, 0.3189, 0.5339], ["Zr", 0.3219, 0.5556, 0.9052], ["O", 0.8142, 0.244, 0.682], ["Ga", 0.4143, 0.9125, 0.9217], ["O", 0.1289, 0.6201, 0.995], ["O", 0.3255, 0.5068, 0.7199], ["O", 0.3495, 0.9172, 0.8679], ["Ga", 0.8751, 0.1213, 0.8285], ["Zr", 0.5219, 0.7302, 0.7567], ["O", 0.6976, 0.876, 0.6411], ["O", 0.4401, 0.6589, 0.8637], ["O", 0.0886, 0.9462, 0.8918], ["O", 0.2523, 0.132, 0.7902], ["Ga", 0.0709, 0.3719, 0.5249], ["Ga", 0.5217, 0.2956, 0.9045], ["O", 0.9629, 0.035, 0.6417], ["Zr", 0.4807, 0.3823, 0.7262], ["Zr", 0.862, 0.9399, 0.512], ["Ga", 0.6973, 0.9675, 0.5936], ["O", 0.2465, 0.012, 0.6561], ["O", 0.9165, 0.6485, 0.6075], ["O", 0.1077, 0.1875, 0.6041], ["O", 0.3648, 0.689, 0.7873], ["Zr", 0.0741, 0.3441, 0.8623], ["O", 0.4768, 0.8645, 0.7104], ["Zr", 0.8076, 0.791, 0.8305], ["Zr", 0.9171, 0.204, 0.6114], ["O", 0.624, 0.2663, 0.7562]]}, "structure_after_r2scan": {"lattice_angstrom": [[10.88, 0.0, 0.0], [0.0, 10.88, 0.0], [0.0, 0.0, 32.17]], "sites_fractional": [["Si", 0.0343, 0.0228, 0.4231], ["Si", 0.2417, 0.2314, 0.4164], ["Si", 0.0338, 0.5162, 0.4296], ["Si", 0.2376, 0.7282, 0.4228], ["Si", 0.5082, 0.0395, 0.4225], ["Si", 0.7271, 0.2358, 0.4228], ["Si", 0.5358, 0.522, 0.4213], ["Si", 0.7324, 0.7394, 0.4297], ["Si", 0.124, 0.3782, 0.3818], ["Si", 0.3784, 0.1283, 0.3738], ["Si", 0.1335, 0.8762, 0.3817], ["Si", 0.3803, 0.6224, 0.3816], ["Si", 0.632, 0.3775, 0.3785], ["Si", 0.8784, 0.1265, 0.384], ["Si", 0.6244, 0.8829, 0.3867], ["Si", 0.8798, 0.6257, 0.3886], ["Si", 0.9983, 0.2516, 0.3393], ["Si", 0.2511, 0.9978, 0.3365], ["Si", 0.9996, 0.7499, 0.341], ["Si", 0.2532, 0.4992, 0.3387], ["Si", 0.5041, 0.2578, 0.3359], ["Si", 0.7526, 0.9997, 0.3406], ["Si", 0.503, 0.755, 0.3403], ["Si", 0.7588, 0.5063, 0.3394], ["Si", 0.125, 0.125, 0.2959], ["Si", 0.375, 0.375, 0.2959], ["Si", 0.125, 0.625, 0.2959], ["Si", 0.375, 0.875, 0.2959], ["Si", 0.625, 0.125, 0.2959], ["Si", 0.875, 0.375, 0.2959], ["Si", 0.625, 0.625, 0.2959], ["Si", 0.875, 0.875, 0.2959], ["Si", 0.0, 0.0, 0.2536], ["Si", 0.25, 0.25, 0.2536], ["Si", 0.0, 0.5, 0.2536], ["Si", 0.25, 0.75, 0.2536], ["Si", 0.5, 0.0, 0.2536], ["Si", 0.75, 0.25, 0.2536], ["Si", 0.5, 0.5, 0.2536], ["Si", 0.75, 0.75, 0.2536], ["Si", 0.125, 0.375, 0.2114], ["Si", 0.375, 0.125, 0.2114], ["Si", 0.125, 0.875, 0.2114], ["Si", 0.375, 0.625, 0.2114], ["Si", 0.625, 0.375, 0.2114], ["Si", 0.875, 0.125, 0.2114], ["Si", 0.625, 0.875, 0.2114], ["Si", 0.875, 0.625, 0.2114], ["Si", 0.0, 0.25, 0.1691], ["Si", 0.25, 0.0, 0.1691], ["Si", 0.0, 0.75, 0.1691], ["Si", 0.25, 0.5, 0.1691], ["Si", 0.5, 0.25, 0.1691], ["Si", 0.75, 0.0, 0.1691], ["Si", 0.5, 0.75, 0.1691], ["Si", 0.75, 0.5, 0.1691], ["Si", 0.125, 0.125, 0.1268], ["Si", 0.375, 0.375, 0.1268], ["Si", 0.125, 0.625, 0.1268], ["Si", 0.375, 0.875, 0.1268], ["Si", 0.625, 0.125, 0.1268], ["Si", 0.875, 0.375, 0.1268], ["Si", 0.625, 0.625, 0.1268], ["Si", 0.875, 0.875, 0.1268], ["Si", 0.0012, 0.9948, 0.0849], ["Si", 0.2492, 0.2517, 0.085], ["Si", 0.9968, 0.4988, 0.0838], ["Si", 0.2494, 0.7536, 0.0831], ["Si", 0.4979, 0.9985, 0.0835], ["Si", 0.7487, 0.2542, 0.0835], ["Si", 0.5021, 0.4985, 0.0835], ["Si", 0.746, 0.754, 0.0832], ["Si", 0.1199, 0.3689, 0.042], ["Si", 0.3691, 0.1247, 0.0427], ["Si", 0.1248, 0.8797, 0.0382], ["Si", 0.3773, 0.6258, 0.0426], ["Si", 0.6233, 0.3761, 0.0374], ["Si", 0.873, 0.1186, 0.0455], ["Si", 0.619, 0.8743, 0.0382], ["Si", 0.8678, 0.6244, 0.0412], ["Si", 0.009, 0.2218, 0.0027], ["Si", 0.2273, 0.0312, 0.9966], ["Si", 0.0203, 0.7217, 0.0016], ["Si", 0.2313, 0.5155, 0.0048], ["Si", 0.5117, 0.2237, 0.9998], ["Si", 0.7315, 0.024, 0.0005], ["Si", 0.5072, 0.7321, 0.9956], ["Si", 0.7213, 0.5315, 0.9961], ["O", 0.7684, 0.5361, 0.5222], ["Ga", 0.7384, 0.1783, 0.7369], ["Zr", 0.3229, 0.8374, 0.6599], ["Ga", 0.8758, 0.3775, 0.6855], ["O", 0.9725, 0.4529, 0.908], ["O", 0.6733, 0.7325, 0.7053], ["O", 0.5486, 0.9989, 0.9099], ["O", 0.9188, 0.7123, 0.8761], ["Ga", 0.5893, 0.2614, 0.819], ["Ga", 0.6102, 0.1506, 0.5295], ["O", 0.0146, 0.4533, 0.4751], ["O", 0.2594, 0.0072, 0.5526], ["O", 0.1234, 0.187, 0.7059], ["O", 0.088, 0.5691, 0.6586], ["O", 0.1971, 0.7023, 0.8857], ["Ga", 0.2492, 0.3134, 0.5872], ["O", 0.3606, 0.1836, 0.6091], ["O", 0.5019, 0.6738, 0.5271], ["O", 0.277, 0.481, 0.9581], ["O", 0.3623, 0.4003, 0.7869], ["O", 0.5697, 0.5515, 0.7483], ["O", 0.6826, 0.2632, 0.9142], ["O", 0.3967, 0.2297, 0.706], ["O", 0.0222, 0.0696, 0.8176], ["Zr", 0.0689, 0.1789, 0.7635], ["O", 0.3198, 0.2665, 0.4583], ["Ga", 0.2961, 0.2818, 0.8245], ["O", 0.4528, 0.253, 0.854], ["O", 0.4424, 0.7712, 0.9515], ["Ga", 0.8974, 0.6006, 0.9198], ["O", 0.2282, 0.4442, 0.864], ["O", 0.9274, 0.4474, 0.828], ["Ga", 0.8417, 0.3323, 0.9228], ["O", 0.2512, 0.3724, 0.6436], ["Zr", 0.4844, 0.5256, 0.616], ["O", 0.9168, 0.7935, 0.7889], ["Ga", 0.7254, 0.5833, 0.7272], ["O", 0.2916, 0.9872, 0.9544], ["O", 0.6381, 0.6258, 0.6008], ["O", 0.7872, 0.9955, 0.9543], ["O", 0.8662, 0.1777, 0.7741], ["O", 0.1203, 0.4492, 0.5733], ["O", 0.3541, 0.6386, 0.6422], ["O", 0.7915, 0.309, 0.4601], ["O", 0.1504, 0.1195, 0.4405], ["O", 0.8045, 0.9601, 0.859], ["Ga", 0.0556, 0.7916, 0.9001], ["Zr", 0.4093, 0.3688, 0.5089], ["O", 0.4251, 0.8942, 0.6161], ["O", 0.9821, 0.9624, 0.4657], ["O", 0.6172, 0.6335, 0.9836], ["Zr", 0.7047, 0.068, 0.9036], ["O", 0.4876, 0.4717, 0.9039], ["O", 0.9768, 0.7307, 0.951], ["O", 0.6319, 0.7937, 0.7943], ["O", 0.828, 0.5582, 0.7698], ["Ga", 0.3632, 0.6473, 0.4983], ["O", 0.9798, 0.0187, 0.5568], ["Ga", 0.781, 0.371, 0.5121], ["O", 0.7985, 0.5363, 0.6788], ["O", 0.7113, 0.6304, 0.8557], ["O", 0.9815, 0.3745, 0.7293], ["O", 0.1053, 0.3387, 0.7991], ["Ga", 0.5582, 0.5588, 0.8616], ["Zr", 0.081, 0.8142, 0.7621], ["O", 0.1283, 0.6319, 0.4357], ["Zr", 0.1146, 0.9915, 0.6016], ["Ga", 0.403, 0.0368, 0.5857], ["Ga", 0.0642, 0.7371, 0.662], ["Ga", 0.009, 0.5005, 0.6114], ["Ga", 0.9958, 0.474, 0.7744], ["O", 0.9293, 0.3596, 0.6307], ["O", 0.1113, 0.6015, 0.7734], ["O", 0.9105, 0.2278, 0.8769], ["Ga", 0.9143, 0.9688, 0.6909], ["O", 0.6276, 0.633, 0.438], ["O", 0.4026, 0.4173, 0.5734], ["O", 0.5179, 0.4434, 0.6678], ["O", 0.1178, 0.1301, 0.985], ["O", 0.6228, 0.1252, 0.9898], ["O", 0.7661, 0.1196, 0.5955], ["Ga", 0.6354, 0.8977, 0.6929], ["O", 0.4364, 0.1779, 0.5217], ["O", 0.4459, 0.2571, 0.9561], ["O", 0.4133, 0.0111, 0.4614], ["O", 0.1919, 0.2107, 0.8692], ["O", 0.5602, 0.0244, 0.5646], ["O", 0.781, 0.5023, 0.9484], ["Ga", 0.775, 0.5046, 0.8211], ["Ga", 0.2702, 0.5409, 0.7729], ["Ga", 0.2475, 0.5233, 0.6684], ["O", 0.3019, 0.7688, 0.467], ["O", 0.2835, 0.5061, 0.5044], ["O", 0.0207, 0.9736, 0.7355], ["Ga", 0.305, 0.7705, 0.841], ["O", 0.2154, 0.2738, 0.5289], ["O", 0.7423, 0.0672, 0.5069], ["Zr", 0.2617, 0.1912, 0.6676], ["O", 0.6931, 0.1472, 0.8391], ["O", 0.4989, 0.461, 0.4656], ["O", 0.9129, 0.7964, 0.6769], ["O", 0.1867, 0.8618, 0.8088], ["Zr", 0.18, 0.0314, 0.8501], ["O", 0.6112, 0.1439, 0.4377], ["O", 0.9237, 0.3079, 0.5411], ["O", 0.7645, 0.7853, 0.4786], ["O", 0.1754, 0.7737, 0.7055], ["O", 0.6294, 0.4263, 0.8301], ["O", 0.1517, 0.8139, 0.6205], ["O", 0.7491, 0.0102, 0.7129], ["O", 0.7649, 0.8411, 0.5596], ["O", 0.9189, 0.2715, 0.9672], ["Zr", 0.2903, 0.0991, 0.4969], ["Zr", 0.775, 0.6914, 0.6408], ["Zr", 0.6811, 0.6831, 0.5326], ["O", 0.628, 0.3159, 0.5305], ["Zr", 0.3077, 0.5533, 0.9034], ["O", 0.7547, 0.2671, 0.6907], ["Ga", 0.4073, 0.915, 0.9223], ["O", 0.1289, 0.6218, 0.9952], ["O", 0.3198, 0.5063, 0.7188], ["O", 0.3385, 0.9173, 0.8686], ["Ga", 0.8624, 0.1185, 0.8304], ["Zr", 0.515, 0.73, 0.7556], ["O", 0.69, 0.8728, 0.6396], ["O", 0.4252, 0.6612, 0.8632], ["O", 0.0782, 0.9493, 0.8918], ["O", 0.241, 0.1403, 0.7935], ["Ga", 0.0803, 0.386, 0.5214], ["Ga", 0.5133, 0.3044, 0.9079], ["O", 0.9663, 0.0311, 0.6409], ["Zr", 0.472, 0.3781, 0.7263], ["Zr", 0.8621, 0.9446, 0.5125], ["Ga", 0.6959, 0.9678, 0.5931], ["O", 0.2418, 0.0056, 0.6551], ["O", 0.9095, 0.6357, 0.6062], ["O", 0.1177, 0.1852, 0.6057], ["O", 0.3556, 0.6903, 0.7858], ["Zr", 0.0577, 0.3466, 0.8628], ["O", 0.4709, 0.8605, 0.7077], ["Zr", 0.7947, 0.7969, 0.8318], ["Zr", 0.9256, 0.1984, 0.5943], ["O", 0.5978, 0.2575, 0.7614]]}, "definitions": "The barrier for holes is the channel's valence edge less the insulator's, and that for electrons is the insulator's conduction edge less the channel's. By our own rule, the glass's valence edge passes over one filled level for every 20 anions, which in oxides usually puts it 0.2 to 0.7 eV under the highest, and with nitrogen can put it further. Its conduction edge passes over up to as many empty levels that are spread over fewer than ten atoms.", "run_times": ["r²SCAN and HSE06 on the channel's crystal in our DFT code (8 atoms): 26 s on 16 vCPUs (Intel Xeon).", "melt, quench and vibrations of the glass with PET-MAD, 6 runs (108 atoms): 845 to 2,530 s each on 4 vCPUs (AMD EPYC, Intel Xeon).", "r²SCAN relaxation of the glass in our DFT code, 6 runs (108 atoms): 100 to 278 s each on 16 vCPUs (AMD EPYC, Intel Xeon).", "levels of the glass in our DFT code, once with HSE06 and twice with dielectric-dependent PBE0, 6 runs (108 atoms): 224 to 487 s each on 16 vCPUs (AMD EPYC, Intel Xeon).", "melt and quench of the insulator on the channel with PET-MAD, 10 runs (231 atoms): 720 to 1,363 s each on 16 vCPUs (AMD EPYC, Intel Xeon).", "r²SCAN relaxation of the stack in our DFT code, 10 runs (231 atoms): 115 to 566 s each on 16 vCPUs (AMD EPYC, Intel Xeon)."]}